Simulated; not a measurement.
{"formula": "KCuF3", "space_group": "P4/mbm", "property": "relaxed structure and formation energy", "method": {"name": "r²SCAN", "program": "dft", "known_error": "On oxides and halides in our tests, it missed measured formation enthalpies by 0.07 eV per atom and volumes by 1% on average. Its competing phases and elements may have used any of our builds. Put on one zero, their energies agreed within 0.13 meV per atom in nine of ten, but about one magnetic run in fifty ended in another state."}, "notes": ["A learned potential took the relaxation's first steps, and DFT finished it. No distortion of lower symmetry was looked for, except any that an order of spins or orbitals brings, so the crystal may be unstable against one.", "The hull is built from a list of measured and predicted phases of these elements, in the same method. Most of those were relaxed by a learned potential and then loosely by DFT, which in a few left the potential's cell as it was.", "In our tests the cohesive energies of 22 transition metals missed by 0.4 eV per atom on average, and a compound carries its elements' errors in proportion.", "A label such as F1 counts that element's sites, in the structure's order.", "The formation energy is relative to bcc K, fcc Cu and F₂ molecules.", "The relaxed crystal is itself among the listed phases, one from the Materials Project.", "Its gap is called direct or indirect in the zone of the magnetic cell, which is twice as large as the crystal's primitive cell and folds its bands.", "r²SCAN can choose the wrong magnetic order, or give one to a crystal that really has none."], "caution": "Some of these results are doubtful; see the notes after them.", "structure": {"cell": {"a": 5.827, "c": 3.907}, "sites": [["K", "2a", 0, 0, 0], ["Cu", "2c", 0, 0.5, 0.5], ["F", "2d", 0, 0.5, 0], ["F", "4h", 0.2288, 0.7288, 0.5]], "relaxed_in": "r²SCAN", "before_relaxation": {"source": "a calculated one from the Materials Project", "space_group": "P4/mbm", "cell": {"a": 5.773, "c": 3.953}, "sites": [["K", "2a", 0, 0, 0], ["Cu", "2c", 0, 0.5, 0.5], ["F", "2d", 0, 0.5, 0], ["F", "4h", 0.2318, 0.7318, 0.5]]}}, "values": {"formation_energy_eV_per_atom": -2.391, "energy_above_hull_meV_per_atom": 0, "cohesive_energy_eV_per_atom": 3.87, "band_gap_eV": 1.24, "gap_is_direct": false, "least_direct_gap_eV": 1.35, "density_g_per_cm3": 4.0, "volume_Å3_per_atom": 13.26, "magnetic_order": "antiferromagnetic", "kind_of_order_is_decided_in_this_method": true, "net_moment_μB_per_formula_unit": 0.0, "dimensions_of_bonding": 3, "is_polar": false, "nearest_neighbours_Å": {"Cu–F": 1.89, "K–F": 2.84}, "neighbours": {"K": "12 F (8 at 2.84 and 4 at 2.91 Å) [KF₁₂ cuboctahedron]", "Cu": "6 F (2 at 1.89, 2 at 1.95 and 2 at 2.23 Å) [CuF₆ octahedron, uneven bonds]", "F1": "2 Cu at 1.95 Å (180° apart) and 4 K at 2.91 Å", "F2": "2 Cu at 1.89 and 2.23 Å (180° apart) and 4 K at 2.84 Å"}, "shortest_distances_of_other_pairs_Å": {"K–Cu": 3.51, "K–K": 3.91, "Cu–Cu": 3.91}, "lowest_mixture_of_other_formulas": [{"formula": "K3Cu2F7", "space_group": "Ccce", "share_of_atoms": 0.8, "formation_energy_eV_per_atom": -2.49, "structure_is_by_analogy": true}, {"formula": "CuF2", "space_group": "P2_1/c", "share_of_atoms": 0.2, "formation_energy_eV_per_atom": -1.833, "structure_is_from": "the Materials Project"}], "energy_above_that_mixture_meV_per_atom": -32}, "measured": ["The measured magnetic order is antiferromagnetic, in an A-type pattern, down to 4.4 K, by neutron diffraction, on a sample of two mixed polytypes (Hutchings et al., Physical Review, 1969).", "The measured Néel temperature is 22 ± 4 K, assigned tentatively to this polytype, by neutron diffraction, on a sample of two mixed polytypes (Hutchings et al., Physical Review, 1969).", "The measured direction of the moments is in the basal plane, down to 4.4 K, by neutron diffraction, on a sample of two mixed polytypes (Hutchings et al., Physical Review, 1969).", "A real order can be non-collinear, or repeat over a longer distance than any of the few arrangements that are calculated.", "Measured on KCuF3 (I4/mcm): volume 13.49 Å³/atom (diffraction).", "Measured on KCuF3 (I4/mcm): volume 13.48 Å³/atom (diffraction)."], "notes_on_the_results": {"notes": ["Through its 6 F, Cu shares corners with 6 Cu (Cu–F–Cu 180°). That count leaves out K.", "Another structure of this formula, a measured one (COD 9006349) in space group I4/mcm, lies 1 meV per atom above the crystal, which counts as a tie, and has nearly the same volume.", "Without a U, the gap in r²SCAN of a compound with moments on an open d shell can be several times too narrow."]}, "run_times": {"relaxation_and_ground_state": ["r²SCAN single point, 12 runs: from 7 s (10 atoms, 128 k-points, light settings) to 21 s (20 atoms, 64 k-points, spin-polarised, light settings) on 4 vCPUs (AMD EPYC), summing to 2.7 min.", "r²SCAN single point (20 atoms, 150 k-points, spin-polarised): 13 s on 16 vCPUs (AMD EPYC).", "r²SCAN relaxation, 2 runs (spin-polarised): 7 s (20 atoms, 36 k-points, 6 steps) and 17 s (10 atoms, 300 k-points, 8 steps) on 16 vCPUs (AMD EPYC).", "r²SCAN single point with band energies, 2 runs (20 atoms, 150 k-points, spin-polarised): 18 s (bands at 27 k-points) and 20 s (bands at 45 k-points) on 16 vCPUs (AMD EPYC).", "Together these used 31 vCPU-minutes."]}}